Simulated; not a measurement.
{"film": "amorphous In–Zn oxide (In:Zn = 1:2)", "defect": "two H in an oxygen vacancy", "method": "Plane-wave PAW DFT in VASP 6.6.1, with the potentials In_d, Ga_d_GW, Zn, O and H, at 450 eV, in a periodic amorphous cell of about 72 metal atoms, made self-consistent at the one k-point (¼, ¼, ¼). Each run begins with a rough one in PBEsol, which in a charged cell gives a BRMIX warning, as it starts from neutral atoms. Every run is a single point at a structure that r²SCAN relaxed in our DFT code, in a cell that a learned potential had quenched. A defect's structure is a minimum from a search about one site. It needn't be the lowest there, nor its charge the stable one. The cell has one defect for about 100 O, and a uniform background cancels any charge. Its O are matched to the perfect film's by the least movement, which also names any vacant site, and a distance from the defect is from the nearest of that site and its H. r²SCAN and LAK are meta-GGAs, and HSE06 is a screened hybrid. A quadrupole coupling, as NMR sees it, is C_Q = eQV_zz/h, where V_zz is the largest principal value in size of the electric field gradient at the nucleus, with the atoms at rest and no spin. η is that tensor's asymmetry, from 0 to 1, and near 1 the sign of C_Q means little. Q is 2.85783 for ²H, −25.58 for ¹⁷O, 772 for ¹¹⁵In, 107 for ⁷¹Ga and 122 for ⁶⁷Zn, in mb (Pyykkö, Mol. Phys. 116, 1328, 2018), the last good to 8%. The cores are frozen, so their polarisation is left out. The atoms described are any H, any hydroxyl's O, the nearest metal to any H on metal and, where electrons are trapped, the nearby metal or pair of metals whose spheres gain most s electrons in r²SCAN. Beside an H, those must also match the metals that hold the electrons in our DFT code. If that leaves no O or no metal, the most changed one is added, which is that within 4 Å whose 1s level the defect moves most, up or down. In, Ga and Zn count as bonded to O within 2.65, 2.35 and 2.5 Å, and to H within 2.45, 2.2 and 2.25, and H to O within 1.3.", "film's_making": "The film is modelled by 7 cubic, periodic and stoichiometric cells of 156 atoms, with no surface and no hydrogen of their own. A learned potential cooled each from a melt, at 10 K/ps from 1,900 to 700 K, at no pressure. 1 more of this film's cells was dropped for beginning to crystallise. r²SCAN relaxed the cells to zero pressure, though a cube keeps a shear stress of about 1 GPa, and aged them: it put a vacancy (neutral, and +2) or a proton at each O, or a hydride beside each metal atom, relaxed, undid that and relaxed again, and kept any form that was over 0.04 eV lower with no O–O or metal–metal bond. A wider search can still find lower ones. A sputtered or ALD film isn't made so, and its structure may differ.", "known_errors": "Against PySCF's r²SCAN with all electrons in 11 small molecules, the gradients at In, Ga and Zn were on average 10 to 12% too small with the usual potentials, and 2 to 4% with semicore ones, which free the next s and p shells. With either they were about 4% too small at O, and 3% too large at H. In four cells of amorphous InGaZnO₄, semicore potentials raised In's by 10%, Ga's by 9% and Zn's by 4%. No value here is corrected for that. In five defects' cells with the usual potentials, a cutoff of 600 eV or four k-points moved an element's in r²SCAN by under 1% on average. No larger cell was tried, and no second code has repeated a film.", "lab_check": "Against seven measured couplings of Zn, Ga and O in crystalline oxides and hydroxides, r²SCAN's median miss was 20%, which misses our bar of 15%, LAK's 20% and HSE06's 18%. r²SCAN's were 20 to 26% too small at three Ga, 43% at the one Zn, and up to 17% too large at three O. With semicore potentials, which we tried afterwards, its median miss was 18%. We found none at In or H, or in a film.", "series": "Quadrupole couplings: pairs of H in oxygen vacancies in amorphous In–Zn oxide (In:Zn = 1:2)", "cell": {"name": "cell 1, site 154", "atoms_with_no_defect": "In24 Zn48 O84", "side_Å": 12.46, "film's_density_g/cm³": 6.17}, "charge": "0", "hydrogen_is": "two H on metals", "metals_about_the_vacant_site_in_the_perfect_film": "In2Zn2", "atoms_within_4_Å_of_the_defect_or_described_below,_by_their_numbers_in_this_cell,_xyz_in_Å": "the vacant site: 1.48 0.24 -1.43; H 155: 0.00 0.00 0.00; H 156: 1.70 0.47 -1.70; Zn 65: -0.11 0.29 1.68; Zn 45: -1.61 -0.27 -0.54; Zn 66: 2.91 -0.81 -1.97; In 14: 0.54 1.35 -2.98; In 4: 2.81 1.55 -0.18; O 92: -1.13 1.36 -1.75; Zn 38: 0.45 -2.40 -0.48; O 114: 2.34 -1.97 -0.57; O 126: 0.33 -2.05 1.49; O 100: -2.16 -0.56 1.46; O 95: 2.17 0.48 1.54; O 85: 4.35 0.15 -1.06; O 129: -0.70 2.23 1.47; O 113: -1.22 -2.10 -1.36; O 139: 3.19 2.82 -2.07; O 99: 2.06 1.17 -4.44; Zn 24: -0.74 2.81 -0.42; O 72: 3.15 -1.28 -3.81; O 84: 1.36 3.09 -0.02; O 115: -0.30 -0.28 -4.17; In 15: 2.40 -1.71 1.55; Zn 33: 1.56 -0.67 -4.91; O 125: 0.42 3.43 -3.13; In 16: -1.63 -2.64 1.85; Zn 48: 3.49 2.53 -4.08; O 104: -3.44 -0.09 -1.35; O 137: -0.13 0.46 3.74; Zn 54: -1.00 -1.91 -3.31; In 1: 1.68 4.46 -1.71", "nuclei": [{"nucleus": "²H of atom 155", "is": "an H on metal", "neighbours_(and_how_many_O_each_metal_has)": "Zn at 1.71 Å (5 O), Zn at 1.72 Å (4 O); nearest O at 2.49 and 2.55 Å", "C_Q_MHz": {"r²SCAN": 0.035, "LAK": 0.036, "HSE06": 0.037}, "η": {"r²SCAN": 0.98, "LAK": 0.97, "HSE06": 0.98}}, {"nucleus": "²H of atom 156", "is": "an H on metal", "neighbours_(and_how_many_O_each_metal_has)": "Zn at 1.78 Å (3 O), In at 1.93 Å (4 O), In at 2.17 Å (5 O); nearest O at 2.75 and 2.77 Å", "C_Q_MHz": {"r²SCAN": 0.041, "LAK": 0.043, "HSE06": 0.043}, "η": {"r²SCAN": 0.84, "LAK": 0.85, "HSE06": 0.86}}, {"nucleus": "¹⁷O of atom 126", "is": "the most changed O within 4 Å", "neighbours_(and_how_many_O_each_metal_has)": "Zn at 2.00 Å (4 O), In at 2.08 Å (5 O), In at 2.10 Å (6 O), Zn at 2.39 Å (5 O)", "from_the_defect_Å": 2.55, "in_the_perfect_film": "Zn at 2.02 Å (5 O), Zn at 2.05 Å (4 O), In at 2.14 Å (5 O), In at 2.14 Å (6 O)", "moved_from_there_Å": 0.49, "in_the_perfect_film_in_r²SCAN": {"C_Q_MHz": -1.82, "η": 0.78}, "C_Q_MHz": {"r²SCAN": -4.41, "LAK": -4.07, "HSE06": -4.74}, "η": {"r²SCAN": 0.94, "LAK": 0.95, "HSE06": 0.91}}, {"nucleus": "⁶⁷Zn of atom 65", "is": "the nearest metal to an H on metal", "neighbours": "O at 2.04, 2.07, 2.23, 2.29 and 2.39 Å; H at 1.71 Å; nearest metal Zn at 2.74 Å", "from_the_defect_Å": 1.71, "in_the_perfect_film": "O at 1.96, 2.02, 2.03, 2.20 and 2.32 Å; nearest metal Zn at 3.13 Å", "moved_from_there_Å": 0.19, "in_the_perfect_film_in_r²SCAN": {"C_Q_MHz": -19.7, "η": 0.3}, "C_Q_MHz": {"r²SCAN": -15.6, "LAK": -16.7, "HSE06": -17.0}, "η": {"r²SCAN": 0.84, "LAK": 0.81, "HSE06": 0.78}}, {"nucleus": "⁶⁷Zn of atom 66", "is": "the nearest metal to an H on metal", "neighbours": "O at 1.91, 1.92 and 1.96 Å; H at 1.78 Å; nearest metal In at 2.97 Å", "from_the_defect_Å": 1.78, "in_the_perfect_film": "O at 1.91, 1.94, 1.96 and 2.02 Å; nearest metal Zn at 2.80 Å", "moved_from_there_Å": 0.17, "in_the_perfect_film_in_r²SCAN": {"C_Q_MHz": 17.1, "η": 0.98}, "C_Q_MHz": {"r²SCAN": 22.6, "LAK": 22.7, "HSE06": 23.0}, "η": {"r²SCAN": 0.66, "LAK": 0.67, "HSE06": 0.69}}], "other_atoms_within_4_Å": {"columns": "the atom (and its neighbours), its distance from the defect in Å, C_Q in MHz in the perfect film in r²SCAN, the same here in r²SCAN, LAK and HSE06, and η here in r²SCAN", "rows": ["Zn 45 (4 O and 1 H, was 4 O) 1.72 -13.4 -16.1 -16.9 -17.3 0.85", "In 14 (4 O and 1 H, was 5 O) 1.93 200 280 278 298 0.53", "In 4 (5 O and 1 H, was 6 O) 2.17 -78 119 119 126 0.15", "O 92 (In2Zn2) 2.49 2.02 1.94 1.88 2.14 0.82", "Zn 38 (4 O) 2.49 -27.8 -22.1 -22.3 -22.9 0.81", "O 114 (InZn3) 2.52 -2.11 -2.07 -1.96 -2.21 0.73", "O 100 (InZn3) 2.66 -1.92 1.45 1.34 1.59 0.77", "O 95 (In2Zn2) 2.70 1.32 2.48 2.33 2.67 0.32", "O 85 (InZn3) 2.75 1.92 -2.40 -2.25 -2.58 0.73", "O 129 (InZn3) 2.77 2.10 2.22 2.20 2.31 0.86", "O 113 (Zn4) 2.78 -1.78 1.24 -1.21 1.30 1.00", "O 139 (In3Zn) 2.80 2.39 2.53 2.40 2.61 0.88", "O 99 (InZn3) 2.85 2.09 2.28 2.13 2.34 0.35", "Zn 24 (5 O) 2.94 -15.5 -17.3 -17.8 -17.9 0.40", "O 72 (InZn3) 3.10 1.85 2.10 2.07 2.07 0.33", "O 84 (In3Zn) 3.13 2.15 2.23 2.03 2.41 0.39", "O 115 (InZn3) 3.26 1.73 1.86 1.76 1.93 0.24", "In 15 (6 O) 3.33 313 251 250 264 0.43", "Zn 33 (4 O) 3.41 28.9 27.2 27.7 27.5 0.66", "O 125 (In2Zn) 3.52 3.81 4.19 3.91 4.41 0.18", "In 16 (5 O) 3.61 116 -130 -129 -138 0.98", "Zn 48 (5 O) 3.62 22.1 21.4 22.0 21.6 0.48", "O 104 (InZn3) 3.69 -3.36 -3.10 -3.01 -3.23 0.21", "O 137 (Zn4) 3.77 -1.09 -0.86 -0.87 -0.88 0.51", "Zn 54 (4 O) 3.78 16.7 19.2 19.7 19.3 0.57", "In 1 (6 O) 3.98 90 -57 -56 -59 0.70"]}, "run_times": ["r²SCAN ground state, with core levels and field gradients, in VASP, 2 runs (156 to 157 atoms): 585 to 619 s each on 16 vCPUs (AMD EPYC, Intel Xeon).", "LAK ground state, with core levels and field gradients, in VASP (157 atoms): 660 s on 16 vCPUs (AMD EPYC).", "HSE06 ground state, with core levels and field gradients, in VASP (157 atoms): 2,434 s on 16 vCPUs (AMD EPYC)."]}